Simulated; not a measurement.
{"material": "amorphous Mo₅₁Y₂₀Zr₁₇Al₁₂", "nominal_atomic_percent": {"Al": 12.0, "Mo": 51.0, "Y": 20.0, "Zr": 17.0}, "how_its_cells_were_made": "The learned potential PET-MAD-S 1.6 cooled 6 melts of about 100 atoms (starting temperature 2400 to 2700 K) at 26 to 30 K/ps, with its pressure corrected to DFT's, to 45% of their starting temperature, and then to 300 K in a few ps. VASP, in r²SCAN at one k-point, without spin, then relaxed each glass's atoms and volume at 0 K. So fast a quench leaves more disorder than a real glass has, and the composition may really crystallise or unmix.", "cell": "Number 3 of 6. One cell's values scatter about the glass's.", "atoms_in_the_cell": {"Al": 12, "Mo": 51, "Y": 20, "Zr": 17}, "structure": {"method": "A learned potential's quench, relaxed in r²SCAN by VASP.", "cubic_cell_side_angstrom": 12.653, "positions_angstrom": {"Al": [[5.93, 5.45, 8.3], [0.65, 1.67, 9.31], [8.82, 1.97, 11.47], [5.0, 8.43, 2.22], [7.58, 8.1, 1.64], [4.82, 1.09, 5.67], [2.68, 3.13, 2.22], [0.4, 6.96, 12.3], [12.19, 8.96, 3.64], [5.01, 12.42, 0.62], [5.55, 6.09, 5.77], [10.56, 10.0, 11.17]], "Mo": [[6.62, 3.44, 6.03], [11.57, 6.0, 3.43], [3.31, 4.91, 6.45], [3.25, 2.53, 10.23], [6.86, 10.75, 8.47], [8.17, 6.25, 9.48], [7.2, 12.38, 2.46], [0.84, 7.02, 2.22], [2.38, 1.2, 4.27], [5.82, 6.13, 0.75], [2.61, 0.42, 1.75], [4.12, 2.18, 0.02], [12.39, 1.71, 4.88], [10.42, 4.83, 8.42], [3.54, 4.66, 9.2], [4.29, 3.44, 4.57], [9.8, 7.4, 7.54], [5.03, 2.83, 8.05], [12.25, 7.15, 8.13], [8.2, 5.4, 6.63], [12.14, 3.03, 7.07], [1.12, 4.87, 7.59], [7.0, 2.64, 3.61], [6.8, 1.73, 0.81], [2.34, 8.93, 3.06], [0.65, 4.52, 1.21], [6.59, 10.56, 11.04], [1.6, 11.86, 8.72], [11.39, 9.63, 8.55], [9.05, 4.42, 4.21], [6.65, 10.41, 0.95], [3.75, 7.07, 7.46], [4.81, 1.49, 2.78], [11.07, 5.3, 5.92], [11.14, 2.93, 0.01], [5.63, 11.1, 6.34], [8.4, 6.36, 12.14], [2.8, 11.87, 6.38], [11.04, 5.36, 0.49], [11.05, 3.64, 2.96], [9.15, 6.12, 2.17], [7.26, 0.3, 4.75], [10.56, 2.44, 9.26], [2.77, 7.61, 0.76], [9.62, 4.42, 10.93], [1.4, 2.37, 12.5], [11.18, 9.3, 6.15], [8.93, 10.33, 6.86], [5.29, 3.89, 1.64], [8.14, 8.84, 11.73], [8.74, 9.08, 9.31]], "Y": [[5.56, 7.4, 10.65], [7.18, 9.82, 4.17], [3.86, 9.9, 12.39], [0.79, 9.62, 10.62], [9.08, 11.89, 0.29], [10.59, 8.45, 1.11], [6.2, 0.8, 10.58], [9.33, 7.65, 4.63], [0.81, 10.42, 1.19], [10.23, 11.57, 4.15], [1.08, 7.13, 5.42], [12.61, 1.25, 2.17], [0.21, 4.38, 10.5], [2.13, 7.01, 9.85], [3.47, 5.96, 3.17], [9.39, 12.22, 9.42], [11.96, 0.21, 11.44], [11.95, 12.46, 7.1], [4.31, 11.3, 3.44], [4.03, 9.79, 8.76]], "Zr": [[8.3, 3.94, 1.01], [6.13, 4.15, 11.19], [1.04, 11.29, 4.36], [10.82, 7.19, 10.48], [2.61, 0.08, 11.24], [7.89, 3.27, 8.75], [3.18, 4.96, 12.34], [1.29, 9.52, 7.19], [1.01, 4.03, 4.49], [6.69, 5.75, 3.36], [4.27, 0.14, 8.36], [7.29, 0.69, 7.29], [6.79, 8.1, 7.29], [9.59, 2.43, 6.02], [4.1, 8.82, 5.37], [9.43, 1.63, 2.6], [2.34, 2.21, 7.02]]}}, "density": {"method": "The volume that VASP's r²SCAN gave after the learned potential's quench.", "known_error": "Against 31 measured amorphous metals it was 3% high on average, and its root-mean-square error in a change was 9%.", "g_per_cm3": 7.01}, "resistivity": {"method": "Calculated by the Kubo–Greenwood formula, in r²SCAN without spin, by our plane-wave PAW DFT code, at 500 eV on a shifted 3×3×3 mesh. The formula's delta function is broadened to a half-width of 0.1 eV at 1/e of its height. The conductivity is averaged over the axes. The structure is VASP's relaxed one, with no thermal motion, so the temperature enters only by the Fermi function. Spin–orbit coupling, localisation beyond the cell, and a real sample's impurities, voids and surfaces are left out.", "known_error": "It narrowly missed our bar on 93 measured amorphous metals with under 40% of Mn, Fe and Co. It was about 10% low on average, and the root-mean-square error of the logarithm was 26% (32% among films), against 53% for one constant. By a split made afterwards, the 71 that are based on transition metals give 21% against 28%, with 83% of clearly different pairs in the right order, where our bar is 85%. All ten that measure over 300 µΩ cm came out at 0.4 to 0.7 of that. Only one of the 93 held nitrogen, and none was a boride or phosphide of an early transition metal.", "cautions": ["Some of these results are doubtful; see the notes after them."], "at_300_k_microohm_cm": 168.0, "at_other_broadenings_microohm_cm": {"0.05 eV": 183.0, "0.2 eV": 160.0, "0.4 eV": 155.0}, "notes_on_the_results": {"cautions": ["In this cell, the program found no broadening at which the conductivity is level at 300 K.", "Among the checked alloys that were calculated at 100 to 200 µΩ cm, one constant did as well as this method (22%), so a small difference from another such alloy may not be real."]}}, "density_of_states": {"method": "Our sums over the same levels, in r²SCAN without spin, by our plane-wave PAW DFT code, each broadened by exp(−x²/s²) with s = 0.15 eV, and counting both spins.", "known_error": "It wasn't checked against measurements. A measured Sommerfeld coefficient is larger than the bare one, by the electrons' coupling to vibrations and spins.", "at_the_fermi_level_per_ev_and_atom": 0.84}, "run_times": ["r²SCAN ground state and Kubo–Greenwood sums in our DFT code (100 atoms): 316 s on 16 vCPUs (AMD EPYC)."]}